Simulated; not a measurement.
{"formula": "ThHg2Cd", "space_group": "Fm-3m", "property": "Bader charges", "method": {"name": "r²SCAN, with Bader's analysis of the density", "program": "our DFT code", "known_error": "In our tests on over 100 crystals, our DFT code's and VASP's mean charges of an element differed by 0.01 e in the median, and by about 0.3 e at most, in perchlorates, where our DFT code's match a calculation with all the electrons."}, "notes": ["A Bader charge is not an oxidation state: in a salt it's usually smaller, and in an alloy it also counts how the atoms share the space.", "Our own script averages the atoms' charges, and gives any maximum of the density on a bond between two like atoms of a non-metal or metalloid to those atoms.", "Electrons between the atoms, as in an electride, count as an atom's unless the density has a maximum there.", "The values leave out spin–orbit coupling."], "structure": {"cell": {"a": 7.322}, "sites": [["Th", "4a", 0, 0, 0], ["Hg", "8c", 0.25, 0.25, 0.25], ["Cd", "4b", 0.5, 0.5, 0.5]], "relaxed_in": "r²SCAN", "starting_structure": "a calculated one from the Materials Project"}, "values": {"mean_charges_e": {"Th": 1.78, "Hg": -0.91, "Cd": 0.04}, "mean_basin_volumes_Å3": {"Th": 23.3, "Hg": 26.6, "Cd": 21.6}}, "ground_state": {"method": "r²SCAN", "program": "our DFT code", "energy_above_hull_meV_per_atom": 0, "magnetic_order": "none"}, "run_times": {"this_property": ["Our DFT code, r²SCAN single point with Bader charges (4 atoms, 13×13×13 k-mesh): 14 s on 4 vCPUs (Intel Xeon)."]}}